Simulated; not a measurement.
{"formula": "Hg3GeTe2F6", "space_group": "P-3m1", "property": "orbital make-up of the electronic states", "method": {"name": "r²SCAN+rVV10, with Löwdin's projections of the states", "program": "our DFT code", "known_error": "In our tests on 61 crystals, our DFT code and VASP agreed within 0.05 eV on a centre and 1 point on a share nine times in ten, but another choice of orbitals often changes a share by 10 to 60% of itself, and typically moves a centre by 0.1 eV, or by 0.3 for an early metal's d and 0.7 for a metal's p."}, "notes": ["Our DFT code projects the states on free atoms' orbitals, made orthogonal by Löwdin's method, and our own script averages over energy, so counts and shares are approximate.", "A shell's centre is the mean energy of the middle 80% of its filled states, over all its element's atoms, and its marks are the means around their 10% and 90% points. Its count includes its share of the bonds, so a formally empty shell has one too.", "What a shell has below the lowest energy that is counted, as in the 2s bands of N, O and F, is left out, so its count can be short.", "Energies are from the valence-band top, and states are counted down to −12 eV, or −17 for Hg 5d, Ge 4s and Te 5s. A shell may have gaps between its marks, so its centre is a mean and needn't be a level. Weight in a distant band can pull a mark far out, and the centre too.", "The shares of the highest filled and the lowest empty state are means over any states that are degenerate with them. Those within 0.3 eV can differ, since a flatter band nearby can outweigh that state.", "These states are calculated without spin–orbit coupling, which would split Hg 5d and Te 5p.", "The remaining notes are on the crystal's structure and ground state.", "The gap of a halide in r²SCAN+rVV10 is typically 25 to 35% too narrow, by our tests."], "caution": "Some of these results are doubtful; see the notes after them.", "structure": {"cell": {"a": 7.661, "c": 4.661}, "sites": [["Hg", "3e", 0.5, 0, 0], ["Ge", "1b", 0, 0, 0.5], ["Te", "2d", "1/3", "2/3", 0.3149], ["F", "6i", 0.1121, 0.8879, 0.2802]], "relaxed_in": "r²SCAN+rVV10", "starting_structure": "a calculated one, made by putting other elements into a structure from the Materials Project or the Crystallography Open Database and relaxing it with the learned potential PET-OMat"}, "values": {"filled_shells": {"Hg 5d": {"electrons_per_atom": 9.9, "centre_eV": -5.47, "lower_mark_eV": -6.2, "upper_mark_eV": -4.8}, "Ge 4s": {"electrons_per_atom": 0.5, "centre_eV": -7.41, "lower_mark_eV": -7.5, "upper_mark_eV": -6.4}, "Ge 4p": {"electrons_per_atom": 0.7, "centre_eV": -4.36, "lower_mark_eV": -5.1, "upper_mark_eV": -2.6}, "Te 5s": {"electrons_per_atom": 1.9, "centre_eV": -10.24, "lower_mark_eV": -11.2, "upper_mark_eV": -4.8}, "Te 5p": {"electrons_per_atom": 4.3, "centre_eV": -1.56, "lower_mark_eV": -5.4, "upper_mark_eV": -0.2}, "F 2p": {"electrons_per_atom": 5.7, "centre_eV": -2.48, "lower_mark_eV": -5.0, "upper_mark_eV": -1.2}}, "shares_within_0.3_eV_of_the_valence_band_top_percent": {"Te 5p": 72, "F 2p": 19, "Hg 5d": 2, "the rest": 6}, "shares_within_0.3_eV_of_the_conduction_band_bottom_percent": {"Te 5p": 40, "Te 5s": 4, "Hg 5d": 3, "F 2p": 2, "Ge 4p": 1, "the rest": 50}, "shares_of_the_highest_filled_state_percent": {"Te 5p": 71, "F 2p": 24, "Hg 5d": 1, "the rest": 4}, "shares_of_the_lowest_empty_state_percent": {"Te 5p": 37, "Te 5s": 10, "Hg 5d": 6, "Ge 4s": 1, "the rest": 46}}, "ground_state": {"method": "r²SCAN+rVV10", "program": "our DFT code", "energy_above_hull_meV_per_atom": 47, "magnetic_order": "none"}, "notes_on_the_results": {"notes": ["The rest of the states lies in shells that aren't named, such as most elements' outer s, or in no orbital, as between the atoms. At the conduction-band bottom it is so large that the named shells are a poor description. Most metals' empty p shells aren't projected on, so their neighbours' counts and shares take in part of that weight.", "The remaining notes are on the crystal's structure and ground state.", "The crystal lies 47 meV per atom above another structure of this formula, one from Alexandria in space group C2/m."]}, "run_times": {"this_property": ["Our DFT code, r²SCAN+rVV10 single point with density of states (12 atoms, 96 k-points, 972-point k-mesh for the density of states): 23 s on 16 vCPUs (Intel Xeon)."]}}